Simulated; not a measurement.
{"formula": "Ca2RhPdN", "space_group": "P4/mmm", "property": "band gap", "method": {"name": "HSE06, without phonons or spin–orbit coupling", "program": "dft", "known_error": "In our tests HSE06 closed several narrow gaps, of up to 0.3 eV, and an optical one of 0.75 eV. A zero can also be false where the real crystal has a lower symmetry."}, "notes": ["The calculation keeps the crystal's symmetry, so it could miss a gap that needs orbitals or charges to order, or atoms to pair."], "values": {"band_gap_eV": 0.0}, "structure": {"cell": {"a": 4.966, "c": 3.745}, "sites": [["Ca", "2e", 0, 0.5, 0.5], ["Rh", "1a", 0, 0, 0], ["Pd", "1c", 0.5, 0.5, 0], ["N", "1b", 0, 0, 0.5]], "relaxed_in": "r²SCAN", "starting_structure": "a calculated one from the Alexandria database"}, "ground_state": {"method": "r²SCAN", "program": "dft", "energy_above_hull_meV_per_atom": 54, "band_gap_eV": 0.0, "magnetic_order": "none"}, "run_times": {"this_property": ["HSE06 single point with band energies (5 atoms, 224 k-points, bands at 5 k-points): 17 s on 16 vCPUs (AMD EPYC).", "HSE06 single point (5 atoms, 224 k-points): 15 s on 16 vCPUs (AMD EPYC).", "Together these used 8.5 vCPU-minutes."]}}